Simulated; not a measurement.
{"formula": "MgMoO4", "space_group": "C2/m", "property": "a calculation that gave no result", "of": {"calculation": "a search for hops corrected by DFT", "settings": {"ion": "Mg", "by": "interstitial", "directions": 1}}, "method": {"name": "a search for hops corrected by DFT, for the crystal as relaxed in r²SCAN", "program": "UPET 0.3.1, and the DFT code"}, "notes": ["The remaining notes are on the crystal's structure and ground state.", "In a wide-gap oxide of Ti, V, Nb, Ta, Mo or W, the gap in r²SCAN is typically 0 to 15% below the measured edge of absorption, by our tests."], "structure": {"cell": {"a": 10.289, "b": 9.276, "c": 7.042, "beta": 107.12}, "sites": [["Mg", "4g", 0, 0.1793, 0], ["Mg", "4i", 0.201, 0, 0.3579], ["Mo", "4h", 0, 0.2496, 0.5], ["Mo", "4i", 0.2697, 0, 0.905], ["O", "4i", 0.1407, 0, 0.0392], ["O", "4i", 0.1995, 0, 0.6453], ["O", "8j", 0.0417, 0.1527, 0.3037], ["O", "8j", 0.1343, 0.3441, 0.0282], ["O", "8j", 0.1419, 0.3555, 0.6084]], "relaxed_in": "r²SCAN", "starting_structure": "a measured one from the Crystallography Open Database"}, "ground_state": {"method": "r²SCAN", "program": "dft", "energy_above_hull_meV_per_atom": 0, "magnetic_order": "none"}, "notes_on_the_results": {"notes": ["No barrier is given for interstitial Mg, since DFT didn't settle the saddle in 10 steps from the learned potential's structure. The search ran in the learned potential PET-MAD, in a supercell of 48 atoms that repeats every 8.7 Å, with the crystal's lattice held. The interstitial is made by adding Mg²⁺, against a uniform background charge. As the potential relaxes it in this supercell, without DFT, the interstitial can rest in several forms. Form A is at (0.30, 0.20, 0.66), with 5 O at 1.97 to 2.03 Å and 3 Mo at 2.79 to 3.03 Å. Form B, which is 0.19 eV higher, is at (0.25, 0.25, 0.50), with 6 O at 1.97 to 2.23 Å and 2 Mo at 2.78 Å. Form C, which is 0.43 eV higher, is at (0.73, 0.25, 0.22), with 5 O at 1.95 to 2.22 Å, 1 more O at 2.65 Å and 2 Mo at 2.72 to 3.05 Å. Form D, which is 0.45 eV higher, is at (0.80, 0.31, 0.16), with 5 O at 1.94 to 2.13 Å and 3 Mo at 2.84 to 3.08 Å. Form E, which is 0.55 eV higher, is at (0.01, 0.50, 0.74), with 5 O at 2.01 to 2.34 Å and 4 Mo at 2.84 to 3.04 Å. In r²SCAN, form A is the lowest, and form B is 0.19 eV higher. Energies are counted from the interstitial's lowest form, and the potential's values, in the same supercell, are in brackets. Those, and the lengths of the hops, come from structures that the potential relaxed and DFT didn't. The interstitial's hop calculated in r²SCAN is one from form A to form A, in which 2 atoms move together, by 2.75 and 2.75 Å, with its saddle at 1.65 eV (0.99). DFT's steps broke off before they had settled the saddle at 1.65 eV, so that energy is only the last step's, and is no result. The potential's own energies, on structures that it relaxed and DFT didn't, give 0.99 eV in this supercell. Taken as they stand, DFT's give a path along b at 1.65 eV. That figure comes from a run that broke down, so it is no result. The path also needs 1 other kind of hop, with a lower saddle, which only the potential calculated. The potential's own figures are also in doubt, since the top of a hop that may decide the barrier changes from 1.27 to 0.69 eV between supercells of 48 and 288 atoms. So large a fall of the potential's barrier probably isn't an effect of the cell's size. In 16 of 18 such falls that we tested, the saddle had slid off as it was relaxed again in the larger cell. Within one search, any second potential only recalculates the energies, with no atom moved, and its figures aren't given here."]}, "run_times": {"this_calculation": ["The learned potential PET-MAD, relaxations and nudged elastic bands for an interstitial's hops (49 atoms, at least 30 paths, minima and saddles relaxed again with 289 atoms): 2.2 h on 16 vCPUs (AMD EPYC).", "The learned potential PET-MAD, finite-difference Hessian to precondition DFT's steps, 3 runs (49 atoms): 51 to 53 s each on 4 vCPUs (AMD EPYC), summing to 2.6 min.", "r²SCAN single point, 17 runs (49 atoms, 1 k-point, charged cell): 7 to 26 s each on 4 vCPUs, summing to 5.0 min.", "Together these used 36 vCPU-hours."]}}